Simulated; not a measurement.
{"formula": "Ca2HgUS6", "space_group": "R3", "property": "refractive index and optical absorption", "method": {"name": "r²SCAN+rVV10 by independent particles, moved to HSE06's gap, without excitons, local fields, phonons or spin–orbit coupling", "program": "dft", "known_error": "In our tests on 54 crystals with direct gaps over 1.2 eV, it missed the refractive index measured below the gap by 3% on average, while Abbe numbers were about a quarter too high, and absorption near the edge was often only half the measured."}, "notes": ["The onsets share the error of HSE06's gap. In our three tests on gaps that end in an empty f level, HSE06 without spin–orbit coupling lay 0 to 1.1 eV above the measured optical gap.", "Coordinates of k are in the reciprocal axes of the conventional cell.", "The remaining notes are on the crystal's structure and ground state.", "The gap in r²SCAN+rVV10 is typically 20 to 30% too narrow, by our tests.", "With spin–orbit coupling a gap in r²SCAN+rVV10 is usually too narrow, so it needn't be nearer the real one than the gap without."], "caution": "Some of these results are doubtful; see the notes after them.", "structure": {"cell": {"a": 6.877, "c": 18.718}, "sites": [["Ca", "3a", 0, 0, 0], ["Ca", "3a", 0, 0, 0.4796], ["Hg", "3a", 0, 0, 0.2256], ["U", "3a", 0, 0, 0.7988], ["S", "9b", 0.0428, 0.3495, 0.3936], ["S", "9b", 0.0433, 0.6736, 0.5567]], "relaxed_in": "r²SCAN+rVV10", "starting_structure": "a calculated one from the Alexandria database"}, "values": {"refractive_index_at_long_wavelengths": 2.46, "electronic_permittivity": 6.04, "refractive_index_at_589_nm": 2.71, "refractive_index_at_589_nm_by_polarisation": {"across c": 2.79, "along c": 2.54}, "birefringence_at_long_wavelengths": 0.184, "birefringence_at_589_nm": 0.257, "abbe_number": null, "onset_of_direct_absorption_at_1_per_μm_eV": 2.61, "onset_above_band_gap_eV": 0.24, "onset_of_direct_absorption_at_10_per_μm_eV": 2.84, "direct_absorption_at_589_nm_per_μm": 0, "efficiency_of_an_ideal_solar_cell_0.5_μm_thick_by_direct_absorption_percent": 9.6}, "ground_state": {"method": "r²SCAN+rVV10", "program": "dft", "energy_above_hull_meV_per_atom": 136, "magnetic_order": "none"}, "notes_on_the_results": {"notes": ["Every transition is moved up by 1.15 eV, which makes the least direct gap 2.44 eV, as in HSE06. The band gap in HSE06 is 2.37 eV, and without phonons nothing is absorbed between the two.", "The transition across r²SCAN+rVV10's least direct gap, at a point near k = (0, 0, 0.79), is forbidden or nearly so: its Kane energy 2|p|²/m is under 0.01 eV. The first transition at that point whose mean Kane energy is 1 eV or more lies 2.56 eV higher.", "Some polarisation reaches 1 per μm at 2.60 eV, and at 2.83 eV all of them do, a spread of 0.23 eV. By axis, it is first reached at 2.60 eV across c and 2.83 eV along c. In between, the strongest absorption falls back to 1.7 per μm, at 2.68 eV.", "Up to 9 eV, the mean ε₂, smoothed by 0.1 eV, has 5 peaks, of which the lowest in energy and the most prominent are 6.1 at 3.0 eV, 6.1 at 3.6 eV, 7.3 at 5.3 eV and 5.5 at 6.7 eV.", "The mean index rises by 0.3519 from 656 to 486 nm, for an Abbe number of 4.9, which doesn't count, since the crystal absorbs at or near those wavelengths.", "Sunlight (AM1.5G) offers 8.0 mA/cm² above the band gap of 2.37 eV, of which a film 500 nm thick on a mirror, with no reflection at its front, absorbs 5.1 by direct transitions. With only the radiative loss of a perfect absorber with that gap, a film's efficiency would be 9.6%.", "With an empty 5f shell, the real absorption can begin far under HSE06's gap. UO₃'s begins about 1 eV under it (Wei et al., Chem. Sci. 16, 6744, 2025), and uranyl salts absorb from 2.5 eV (Skrodzki et al., Sci. Rep. 8, 11629, 2018), though our HSE06 gives UO₂F₂ a gap of 5.0 eV. If p, d or f levels of Hg and uranium form a band edge, spin–orbit coupling mixes them, which can brighten a weak or forbidden transition, though not one that parity forbids, and can shrink the spread between polarisations. r²SCAN+rVV10 misplaces the f levels of uranium, so the transitions from or to them are unreliable.", "Spin–orbit coupling, which is left out, narrows the least direct gap by 0.27 eV, and may move the onsets by as much."]}, "run_times": {"this_property": ["HSE06 single point (10 atoms, 4×4×4 k-mesh): 55 s on 16 vCPUs (Intel Xeon).", "r²SCAN+rVV10 single point with independent-particle optics (10 atoms, 4×4×4 k-mesh, 114 bands, k·p interpolation between the k-points): 65 s on 4 vCPUs (Intel Xeon).", "r²SCAN+rVV10 single point with independent-particle optics (10 atoms, 4×4×4 k-mesh, 1 k-point for the optics, 38 empty bands): 70 s on 4 vCPUs (Intel Xeon).", "Together these used 24 vCPU-minutes."]}}